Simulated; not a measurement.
{"formula": "LaFe4Ga8", "space_group": "I4/mmm", "property": "magnetic moments under pressure", "method": {"name": "r²SCAN, from cells of slightly less and more volume with the shape and atoms relaxed, at 0 K", "program": "dft", "known_error": "In our tests of r²SCAN on three strongly magnetic metals, the net moment's fall with pressure was within 12% of the measured one in two of them, but three times too small in YFe₂, and in 29 crystals whose d ln m/d ln V was 1 or more, another meta-GGA found no magnetic order in half, and typically differed by a factor of two in the rest."}, "notes": ["The remaining notes are on the crystal's structure and ground state.", "r²SCAN puts the magnetic metals Cr, Fe and Co too low in energy beside many of their compounds, so one that has been made can seem unstable, most of all where that element is among its competing phases.", "r²SCAN can give a metal moments that are too large, or that the real one lacks, and can choose the wrong order."], "caution": "The crystal's structure or ground state is in some doubt; see the notes after the results.", "values": {"log_moment_slope_with_log_volume": 1.15, "hydrostatic_bulk_modulus_GPa": 97.9}, "structure": {"cell": {"a": 8.884, "c": 5.072}, "sites": [["La", "2a", 0, 0, 0], ["Fe", "8f", 0.25, 0.25, 0.25], ["Ga", "8i", 0.3449, 0, 0], ["Ga", "8j", 0.2649, 0.5, 0]], "relaxed_in": "r²SCAN", "starting_structure": "a calculated one from the Alexandria database"}, "ground_state": {"method": "r²SCAN", "program": "dft", "energy_above_hull_meV_per_atom": 52, "magnetic_order": "antiferromagnetic"}, "notes_on_the_results": {"notes": ["With 2% less and more volume (steps of 0.02 in ln V), and the shape and atoms relaxed, in the same magnetic order, the pressure changes by +2.06 and −1.85 GPa, which is a bulk modulus of 97.9 GPa. Each 1% of volume changes a by 0.33% and c by 0.34%.", "The integral of the spin density's size, which is 0.86 μB per atom, changes by −2.30% when squeezed and by +2.30% when stretched, so d ln m/d ln V is 1.15.", "The remaining notes are on the crystal's structure and ground state.", "In its magnetic order, a distortion strains the crystal by up to 0.3% and shifts atoms by up to 0.02 Å, which is averaged out in the structure that is given."]}, "run_times": {"this_property": ["r²SCAN relaxation in a fixed cell, 6 runs (26 atoms, 224 k-points, spin-polarised): from 67 s (4 steps) to 2.2 min (3 steps) on 16 vCPUs (Intel Xeon), summing to 11 min."]}}